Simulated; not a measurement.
{"film": "amorphous In–Ga–Zn oxide (In:Ga:Zn = 1:3:2)", "defect": "one added H", "method": "Plane-wave PAW DFT in VASP 6.6.1, with the potentials In_d, Ga_d_GW, Zn, O and H, at 450 eV, in a periodic amorphous cell of about 72 metal atoms, made self-consistent at the one k-point (¼, ¼, ¼). Each run begins with a rough one in PBEsol, which in a charged cell gives a BRMIX warning, as it starts from neutral atoms. Every run is a single point at a structure that r²SCAN relaxed in our DFT code, in a cell that a learned potential had quenched. A defect's structure is a minimum from a search about one site. It needn't be the lowest there, nor its charge the stable one. The cell has one defect for about 100 O, and a uniform background cancels any charge. Its O are matched to the perfect film's by the least movement, which also names any vacant site, and a distance from the defect is from the nearest of that site and its H. r²SCAN and LAK are meta-GGAs, and HSE06 is a screened hybrid. A quadrupole coupling, as NMR sees it, is C_Q = eQV_zz/h, where V_zz is the largest principal value in size of the electric field gradient at the nucleus, with the atoms at rest and no spin. η is that tensor's asymmetry, from 0 to 1, and near 1 the sign of C_Q means little. Q is 2.85783 for ²H, −25.58 for ¹⁷O, 772 for ¹¹⁵In, 107 for ⁷¹Ga and 122 for ⁶⁷Zn, in mb (Pyykkö, Mol. Phys. 116, 1328, 2018), the last good to 8%. The cores are frozen, so their polarisation is left out. The atoms described are any H, any hydroxyl's O, the nearest metal to any H on metal and, where electrons are trapped, the nearby metal or pair of metals whose spheres gain most s electrons in r²SCAN. Beside an H, those must also match the metals that hold the electrons in our DFT code. If that leaves no O or no metal, the most changed one is added, which is that within 4 Å whose 1s level the defect moves most, up or down. In, Ga and Zn count as bonded to O within 2.65, 2.35 and 2.5 Å, and to H within 2.45, 2.2 and 2.25, and H to O within 1.3. Sites with no such form, which can be most of them, give no value. Two sites that lead to one form count once, and a quantity is over those that have it in all its methods.", "film's_making": "The film is modelled by 8 cubic, periodic and stoichiometric cells of 168 atoms, with no surface and no hydrogen of their own. A learned potential cooled each from a melt, at 10 K/ps from 1,900 to 700 K, at no pressure. r²SCAN relaxed the cells to zero pressure, though a cube keeps a shear stress of about 1 GPa, and aged them: it put a vacancy (neutral, and +2) or a proton at each O, or a hydride beside each metal atom, relaxed, undid that and relaxed again, and kept any form that was over 0.04 eV lower with no O–O or metal–metal bond. A wider search can still find lower ones. A sputtered or ALD film isn't made so, and its structure may differ.", "known_errors": "Against PySCF's r²SCAN with all electrons in 11 small molecules, the gradients at In, Ga and Zn were on average 10 to 12% too small with the usual potentials, and 2 to 4% with semicore ones, which free the next s and p shells. With either they were about 4% too small at O, and 3% too large at H. In four cells of amorphous InGaZnO₄, semicore potentials raised In's by 10%, Ga's by 9% and Zn's by 4%. No value here is corrected for that. In five defects' cells with the usual potentials, a cutoff of 600 eV or four k-points moved an element's in r²SCAN by under 1% on average. No larger cell was tried, and no second code has repeated a film.", "lab_check": "Against seven measured couplings of Zn, Ga and O in crystalline oxides and hydroxides, r²SCAN's median miss was 20%, which misses our bar of 15%, LAK's 20% and HSE06's 18%. r²SCAN's were 20 to 26% too small at three Ga, 43% at the one Zn, and up to 17% too large at three O. With semicore potentials, which we tried afterwards, its median miss was 18%. We found none at In or H, or in a film.", "summary_of": "Quadrupole couplings", "density_g/cm³": 5.48, "cells": 8, "the size of ²H's C_Q at a hydroxyl's H at charge +1, in MHz": {"values": 35, "how_many_of_those_are_of_a_form_that": {"lies over another that a wider search found at its site": 4, "leaves a lasting rearrangement of the film": 4}, "mean": {"r²SCAN": 0.242, "LAK": 0.241, "HSE06": 0.243}, "standard_deviation": {"r²SCAN": 0.04, "LAK": 0.041, "HSE06": 0.041}, "least": {"r²SCAN": 0.163, "LAK": 0.161, "HSE06": 0.163}, "most": {"r²SCAN": 0.297, "LAK": 0.298, "HSE06": 0.3}, "mean_by_the_atom's_neighbours,_or_for_a_hydroxyl's_H_by_its_O's": {"Ga2 (3 values)": {"r²SCAN": 0.226, "LAK": 0.225, "HSE06": 0.226}, "GaZn (5 values)": {"r²SCAN": 0.257, "LAK": 0.257, "HSE06": 0.258}, "GaZn2 (3 values)": {"r²SCAN": 0.2, "LAK": 0.198, "HSE06": 0.2}, "InGa (6 values)": {"r²SCAN": 0.242, "LAK": 0.241, "HSE06": 0.243}, "InGaZn (4 values)": {"r²SCAN": 0.26, "LAK": 0.26, "HSE06": 0.261}, "InZn (3 values)": {"r²SCAN": 0.246, "LAK": 0.246, "HSE06": 0.247}, "InZn2 (5 values)": {"r²SCAN": 0.255, "LAK": 0.255, "HSE06": 0.257}}}, "the size of ²H's C_Q at a hydroxyl's H at charge −1 (with two electrons trapped on metals), in MHz": {"values": 33, "how_many_of_those_are_of_a_form_that": {"is of a sort that in HSE06 is almost never as stable as charge +1, except in Ga-rich films with no In": 33, "leaves a lasting rearrangement of the film": 13, "is shallow in r²SCAN, and may ionise in a larger cell": 5, "lies over another that a wider search found at its site": 8}, "mean": {"r²SCAN": 0.25, "LAK": 0.249, "HSE06": 0.251}, "standard_deviation": {"r²SCAN": 0.048, "LAK": 0.049, "HSE06": 0.048}, "least": {"r²SCAN": 0.106, "LAK": 0.099, "HSE06": 0.105}, "most": {"r²SCAN": 0.302, "LAK": 0.302, "HSE06": 0.303}, "mean_by_the_atom's_neighbours,_or_for_a_hydroxyl's_H_by_its_O's": {"GaZn (8 values)": {"r²SCAN": 0.27, "LAK": 0.269, "HSE06": 0.271}, "InGaZn (7 values)": {"r²SCAN": 0.24, "LAK": 0.239, "HSE06": 0.242}, "InZn (4 values)": {"r²SCAN": 0.255, "LAK": 0.255, "HSE06": 0.257}}}, "the size of ²H's C_Q at an H on metal at charge −1, in MHz": {"values": 31, "how_many_of_those_are_of_a_form_that": {"is of a sort that usually isn't the lowest at this charge": 31, "relaxes to another structure in HSE06": 1, "leaves a lasting rearrangement of the film": 8, "lies over another that a wider search found at its site": 1}, "mean": {"r²SCAN": 0.059, "LAK": 0.061, "HSE06": 0.06}, "standard_deviation": {"r²SCAN": 0.019, "LAK": 0.02, "HSE06": 0.019}, "least": {"r²SCAN": 0.023, "LAK": 0.024, "HSE06": 0.025}, "most": {"r²SCAN": 0.102, "LAK": 0.105, "HSE06": 0.104}, "mean_by_the_atom's_neighbours,_or_for_a_hydroxyl's_H_by_its_O's": {"Ga (5 values)": {"r²SCAN": 0.074, "LAK": 0.078, "HSE06": 0.075}, "GaZn (6 values)": {"r²SCAN": 0.067, "LAK": 0.069, "HSE06": 0.069}, "InZn (9 values)": {"r²SCAN": 0.05, "LAK": 0.052, "HSE06": 0.051}, "Zn2 (4 values)": {"r²SCAN": 0.067, "LAK": 0.068, "HSE06": 0.069}}}, "the size of ¹¹⁵In's C_Q at a metal with a share of the trapped electrons at charge −1 (with two electrons trapped on metals), in MHz": {"values": 27, "how_many_of_those_are_of_a_form_that": {"leaves a lasting rearrangement of the film": 9, "is of a sort that in HSE06 is almost never as stable as charge +1, except in Ga-rich films with no In": 27, "is shallow in r²SCAN, and may ionise in a larger cell": 5, "lies over another that a wider search found at its site": 6}, "mean": {"r²SCAN": 312, "LAK": 323, "HSE06": 332}, "standard_deviation": {"r²SCAN": 103, "LAK": 102, "HSE06": 109}, "least": {"r²SCAN": 106, "LAK": 127, "HSE06": 121}, "most": {"r²SCAN": 508, "LAK": 517, "HSE06": 539}, "mean_by_the_atom's_neighbours,_or_for_a_hydroxyl's_H_by_its_O's": {"3 O (7 values)": {"r²SCAN": 313, "LAK": 321, "HSE06": 330}, "4 O (13 values)": {"r²SCAN": 305, "LAK": 316, "HSE06": 326}, "5 O (6 values)": {"r²SCAN": 320, "LAK": 334, "HSE06": 342}}}, "the size of ¹¹⁵In's C_Q at the most changed metal within 4 Å at charge +1, in MHz": {"values": 5, "how_many_of_those_are_of_a_form_that": {"leaves a lasting rearrangement of the film": 1}, "mean": {"r²SCAN": 220, "LAK": 218, "HSE06": 230}, "standard_deviation": {"r²SCAN": 77, "LAK": 77, "HSE06": 80}, "least": {"r²SCAN": 112, "LAK": 112, "HSE06": 118}, "most": {"r²SCAN": 291, "LAK": 290, "HSE06": 304}}, "the size of ¹¹⁵In's C_Q at the nearest metal to an H on metal at charge −1, in MHz": {"values": 5, "how_many_of_those_are_of_a_form_that": {"is of a sort that usually isn't the lowest at this charge": 5, "leaves a lasting rearrangement of the film": 2}, "mean": {"r²SCAN": 242, "LAK": 242, "HSE06": 255}, "standard_deviation": {"r²SCAN": 117, "LAK": 116, "HSE06": 123}, "least": {"r²SCAN": 79, "LAK": 79, "HSE06": 83}, "most": {"r²SCAN": 380, "LAK": 377, "HSE06": 400}}, "the size of ¹⁷O's C_Q at a hydroxyl's O at charge +1, in MHz": {"values": 35, "how_many_of_those_are_of_a_form_that": {"lies over another that a wider search found at its site": 4, "leaves a lasting rearrangement of the film": 4}, "mean": {"r²SCAN": 5.76, "LAK": 5.88, "HSE06": 5.83}, "standard_deviation": {"r²SCAN": 1.25, "LAK": 1.14, "HSE06": 1.27}, "least": {"r²SCAN": 2.77, "LAK": 3.07, "HSE06": 2.81}, "most": {"r²SCAN": 8.57, "LAK": 8.39, "HSE06": 8.66}, "mean_by_the_atom's_neighbours,_or_for_a_hydroxyl's_H_by_its_O's": {"Ga2 (3 values)": {"r²SCAN": 6.63, "LAK": 6.59, "HSE06": 6.71}, "GaZn (5 values)": {"r²SCAN": 6.55, "LAK": 6.5, "HSE06": 6.67}, "GaZn2 (3 values)": {"r²SCAN": 4.15, "LAK": 4.42, "HSE06": 4.2}, "InGa (6 values)": {"r²SCAN": 6.31, "LAK": 6.24, "HSE06": 6.42}, "InGaZn (4 values)": {"r²SCAN": 5.8, "LAK": 6.01, "HSE06": 5.84}, "InZn (3 values)": {"r²SCAN": 5.84, "LAK": 5.99, "HSE06": 5.91}, "InZn2 (5 values)": {"r²SCAN": 5.22, "LAK": 5.54, "HSE06": 5.23}}}, "the size of ¹⁷O's C_Q at a hydroxyl's O at charge −1 (with two electrons trapped on metals), in MHz": {"values": 33, "how_many_of_those_are_of_a_form_that": {"is of a sort that in HSE06 is almost never as stable as charge +1, except in Ga-rich films with no In": 33, "leaves a lasting rearrangement of the film": 13, "is shallow in r²SCAN, and may ionise in a larger cell": 5, "lies over another that a wider search found at its site": 8}, "mean": {"r²SCAN": 5.9, "LAK": 6.06, "HSE06": 5.98}, "standard_deviation": {"r²SCAN": 1.13, "LAK": 1.11, "HSE06": 1.13}, "least": {"r²SCAN": 2.14, "LAK": 2.46, "HSE06": 2.19}, "most": {"r²SCAN": 7.73, "LAK": 7.47, "HSE06": 7.87}, "mean_by_the_atom's_neighbours,_or_for_a_hydroxyl's_H_by_its_O's": {"GaZn (8 values)": {"r²SCAN": 6.45, "LAK": 6.6, "HSE06": 6.56}, "InGaZn (7 values)": {"r²SCAN": 5.49, "LAK": 5.75, "HSE06": 5.53}, "InZn (4 values)": {"r²SCAN": 6.14, "LAK": 6.1, "HSE06": 6.28}}}, "the size of ¹⁷O's C_Q at the most changed O within 4 Å at charge −1, in MHz": {"values": 31, "how_many_of_those_are_of_a_form_that": {"is of a sort that usually isn't the lowest at this charge": 31, "relaxes to another structure in HSE06": 1, "leaves a lasting rearrangement of the film": 8, "lies over another that a wider search found at its site": 1}, "mean": {"r²SCAN": 3.9, "LAK": 3.68, "HSE06": 4.03}, "standard_deviation": {"r²SCAN": 1.37, "LAK": 1.27, "HSE06": 1.41}, "least": {"r²SCAN": 1.47, "LAK": 1.36, "HSE06": 1.58}, "most": {"r²SCAN": 6.44, "LAK": 6.11, "HSE06": 6.58}, "mean_by_the_atom's_neighbours,_or_for_a_hydroxyl's_H_by_its_O's": {"Ga2Zn (8 values)": {"r²SCAN": 5.29, "LAK": 4.98, "HSE06": 5.45}, "Ga2Zn2 (3 values)": {"r²SCAN": 2.85, "LAK": 2.74, "HSE06": 2.91}, "InGa2Zn (3 values)": {"r²SCAN": 2.22, "LAK": 2.15, "HSE06": 2.26}, "InGaZn (6 values)": {"r²SCAN": 4.26, "LAK": 3.97, "HSE06": 4.41}, "InGaZn2 (4 values)": {"r²SCAN": 2.83, "LAK": 2.69, "HSE06": 2.93}}}, "the size of ⁶⁷Zn's C_Q at a metal with a share of the trapped electrons at charge −1 (with two electrons trapped on metals), in MHz": {"values": 6, "how_many_of_those_are_of_a_form_that": {"leaves a lasting rearrangement of the film": 3, "is of a sort that in HSE06 is almost never as stable as charge +1, except in Ga-rich films with no In": 6, "lies over another that a wider search found at its site": 1}, "mean": {"r²SCAN": 22.3, "LAK": 23.0, "HSE06": 23.2}, "standard_deviation": {"r²SCAN": 7.2, "LAK": 7.3, "HSE06": 7.2}, "most": {"r²SCAN": 35.1, "LAK": 35.9, "HSE06": 35.9}}, "the size of ⁶⁷Zn's C_Q at the most changed metal within 4 Å at charge +1, in MHz": {"values": 15, "how_many_of_those_are_of_a_form_that": {"lies over another that a wider search found at its site": 1, "leaves a lasting rearrangement of the film": 1}, "mean": {"r²SCAN": 28.0, "LAK": 28.5, "HSE06": 28.6}, "standard_deviation": {"r²SCAN": 11.0, "LAK": 11.2, "HSE06": 11.0}, "least": {"r²SCAN": 16.1, "LAK": 16.5, "HSE06": 16.3}, "most": {"r²SCAN": 51.7, "LAK": 52.7, "HSE06": 52.5}}, "the size of ⁶⁷Zn's C_Q at the nearest metal to an H on metal at charge −1, in MHz": {"values": 14, "how_many_of_those_are_of_a_form_that": {"is of a sort that usually isn't the lowest at this charge": 14, "relaxes to another structure in HSE06": 1, "leaves a lasting rearrangement of the film": 3}, "mean": {"r²SCAN": 22.3, "LAK": 22.7, "HSE06": 22.9}, "standard_deviation": {"r²SCAN": 8.8, "LAK": 8.9, "HSE06": 9.2}, "least": {"r²SCAN": 6.1, "LAK": 6.3, "HSE06": 6.6}, "most": {"r²SCAN": 36.1, "LAK": 36.7, "HSE06": 37.6}, "mean_by_the_atom's_neighbours,_or_for_a_hydroxyl's_H_by_its_O's": {"3 O and 1 H (11 values)": {"r²SCAN": 22.8, "LAK": 23.1, "HSE06": 23.4}, "4 O and 1 H (3 values)": {"r²SCAN": 20.5, "LAK": 21.1, "HSE06": 21.3}}}, "the size of ⁷¹Ga's C_Q at a metal with a share of the trapped electrons at charge −1 (with two electrons trapped on metals), in MHz": {"values": 20, "how_many_of_those_are_of_a_form_that": {"is of a sort that in HSE06 is almost never as stable as charge +1, except in Ga-rich films with no In": 20, "leaves a lasting rearrangement of the film": 10, "lies over another that a wider search found at its site": 6}, "mean": {"r²SCAN": 22.8, "LAK": 24.0, "HSE06": 23.8}, "standard_deviation": {"r²SCAN": 8.0, "LAK": 8.1, "HSE06": 8.3}, "least": {"r²SCAN": 12.1, "LAK": 12.6, "HSE06": 12.4}, "most": {"r²SCAN": 41.3, "LAK": 43.0, "HSE06": 43.3}}, "the size of ⁷¹Ga's C_Q at the most changed metal within 4 Å at charge +1, in MHz": {"values": 15, "how_many_of_those_are_of_a_form_that": {"lies over another that a wider search found at its site": 3, "leaves a lasting rearrangement of the film": 2}, "mean": {"r²SCAN": 17.4, "LAK": 17.5, "HSE06": 18.1}, "standard_deviation": {"r²SCAN": 7.9, "LAK": 7.9, "HSE06": 8.1}, "least": {"r²SCAN": 5.6, "LAK": 5.7, "HSE06": 5.9}, "most": {"r²SCAN": 35.4, "LAK": 35.7, "HSE06": 36.7}}, "the size of ⁷¹Ga's C_Q at the nearest metal to an H on metal at charge −1, in MHz": {"values": 12, "how_many_of_those_are_of_a_form_that": {"is of a sort that usually isn't the lowest at this charge": 12, "lies over another that a wider search found at its site": 1, "leaves a lasting rearrangement of the film": 3}, "mean": {"r²SCAN": 20.1, "LAK": 20.1, "HSE06": 20.6}, "standard_deviation": {"r²SCAN": 7.9, "LAK": 7.9, "HSE06": 8.2}, "least": {"r²SCAN": 7.0, "LAK": 7.2, "HSE06": 7.2}, "most": {"r²SCAN": 40.0, "LAK": 40.1, "HSE06": 41.3}, "mean_by_the_atom's_neighbours,_or_for_a_hydroxyl's_H_by_its_O's": {"3 O and 1 H (5 values)": {"r²SCAN": 20.6, "LAK": 20.5, "HSE06": 21.1}, "4 O and 1 H (6 values)": {"r²SCAN": 20.3, "LAK": 20.5, "HSE06": 21.0}}}}